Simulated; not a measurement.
{"material": "amorphous SiO₂/largely crystalline HfO₂ with an oxide layer of 75% Tc and 25% Na", "family": "dipole layers between amorphous silica and largely crystalline hafnia", "design": {"dopant": "Na", "codopant": "Tc", "share": 75}, "added_cations_1e14_per_cm2": {"Na": 1.81, "Tc": 5.44}, "method": "Learned potentials made this structure. NEP89 quenched the two films, and PET-MAD relaxed them, and then, with every mass set to 25 u, melted the middle of the stack at 5000 K, held it at 3200 K for 4.5 ps, cooled it to 1400 K in 9 ps and then to 100 K, and relaxed it. r²SCAN at 500 eV (PAW, Γ point, dipole correction) then relaxed it for up to 12 steps, towards 0.12 eV/Å. Atoms tagged 0 stayed where the potentials put them, and those tagged 2 moved as one body. The undoped stacks' and crystalline oxides' values were calculated beforehand in the DFT code, with the same PAW files. A threshold shift is the vacuum step of a blank, which is the same stack with a layer of HfO₂, less this stack's. In trials with Tc alone, no chain of bonds joined the silica to the hafnia in 8 of 11 cells. The shift of such a cell is that of two separate faces with the oxide between them, and not of a bonded gate stack.", "check_against_measurements": {"summary": "This method missed its check against measured shifts twice. At first, against the stack with no layer, only three of La, Al, Y, Mg and Sc had the right sign, where four were asked. The blank was brought in after that, and Ti, Ta, Sr and three lanthanides were tried, the last with Y standing in for them in the melt. Differences between layers were then 0.32 V off (root mean square), where 0.25 was allowed and predicting no change gives 0.44. Against the blank, ten of the 11 shifts were too negative, and two of the three measured as positive weren't reproduced. The most negative shift was about twice the largest reported for it, and for the four new elements with negative measured shifts, differences were no better than predicting none. So the check supports a large change's direction, and not its size. Most measured doses are unknown, and two values are inferred from abstracts. The other elements, and the gap, thickness and energy, are unchecked.", "properties": {"threshold shift": {"bar": "missed, with differences between layers 0.32 V off, where 0.25 was allowed and predicting no change gives 0.44, and two of three measured positive shifts not reproduced", "least_change_taken_as_resolved": "0.75 V"}}}, "limits": "There is no silicon channel, gate metal or fixed charge, and the layer was put at the interface by hand. The potentials have no explicit long-range electrostatics. PET-MAD's energies favour large dipoles more than r²SCAN's do, so it probably exaggerates differences between layers. The slab's free faces can set its gap. The melt's height is fixed by an assumed volume for each oxide, which the added thickness mostly repeats.", "zero_of_the_shifts": "The blank only adds HfO₂ to HfO₂, which should shift nothing, yet its vacuum step lies 0.26 ± 0.05 V from that of the stack with no layer, for an unknown cause. So the zero of these shifts is unsure by about that much, and those from the blank were mostly more negative than the measured ones.", "failed": "Only 89 of the 128 cells gave a value, which is too few for a fair mean. Left out: 39 because the gap was under 0.2 eV.", "run_times": ["melt and quench of 2 cells with the learned potential PET-MAD, 64 runs (174 atoms): 2,402 to 5,936 s each on 4 vCPUs (AMD EPYC, Intel Xeon).", "r²SCAN relaxation, 128 runs (174 atoms): 200 to 1,229 s each on 16 vCPUs (AMD EPYC, Intel Xeon).", "HSE06 single point, 3 runs (174 atoms): 1,116 to 1,695 s each on 16 vCPUs (Intel Xeon)."]}